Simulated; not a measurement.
{"formula": "Sm3AlC", "space_group": "Pm-3m", "property": "Seebeck coefficient against doping and temperature", "of": {"carriers": "electrons"}, "method": {"name": "Boltzmann equation at a constant relaxation time, on HSE06's bands without spin–orbit coupling", "program": "Our DFT code and BoltzTraP2 26.3.1", "known_error": "In our tests on five undoped semimetals at 300 K, it had the wrong sign in two, and missed the measured coefficients by 8 to 79 μV/K, while it gave another, Fe₂VAl, a false gap of about 1 eV. In later tests with our DFT code on ScAs and WSi₂, whose bands overlap by over 1 eV, it had the right signs, and missed their small coefficients by up to 7 μV/K. Our only test on a doped crystal whose bands overlap by over 0.1 eV in r²SCAN was Cu₃SbSe₄, which is really a semiconductor, and there it missed measured coefficients by up to 370 μV/K. Those tests were with spin–orbit coupling. Our tests had bands that were fitted to HSE06's levels at fewer k-points."}, "notes": ["Each mass is that of one parabolic band with as many electrons and the same conductivity or Seebeck coefficient. Those are of the electrons alone, and count the undoped crystal's own among them.", "While one sign of carrier conducts, the coefficient depends on how the relaxation time changes with energy, and not on its length. The second set of values has scattering in proportion to the density of states, which in doped crystals missed measurements by more, nearly always falling short, and sometimes had the wrong sign. Among undoped semimetals it had the measured sign in CoSi, NbP, NbAs, TaAs and ScAs, but on r²SCAN's bands not in Fe₂VAl.", "Doping only moves the Fermi level in the static crystal's bands, which is crude at 10²¹ per cm³. Phonon drag and polarons are left out, and whether the crystal can be so doped or so heated isn't calculated.", "The remaining notes are on the crystal's structure and ground state.", "Sm is calculated as trivalent, with its 4f electrons held in the core, so their moment and levels are left out. Its PAW file is pslibrary's, regenerated with an added f projector that was set by agreement with VASP."], "caution": "Some of these results are doubtful; see the notes after them.", "values": {"net_doping_per_cm3": [1e+18, 1e+19, 1e+20, 1e+21], "seebeck_coefficient_microvolt_per_K": {"300 K": [3, 0, -30, -41], "600 K": [20, 18, -3, -71], "900 K": [25, 24, 10, -74]}, "seebeck_coefficient_with_scattering_by_density_of_states_microvolt_per_K": {"300 K": [12, 10, -19, -32], "600 K": [-18, -19, -31, -57], "900 K": [-40, -41, -46, -65]}, "conductivity_over_relaxation_time_1e18_per_ohm_m_s": {"300 K": [12, 12, 12, 37], "600 K": [20, 20, 20, 38], "900 K": [31, 31, 30, 42]}, "undoped_seebeck_coefficient_microvolt_per_K": {"300 K": 3, "600 K": 20, "900 K": 25}, "undoped_seebeck_coefficient_with_scattering_by_density_of_states_microvolt_per_K": {"300 K": 13, "600 K": -18, "900 K": -40}, "undoped_conductivity_over_relaxation_time_1e18_per_ohm_m_s": {"300 K": 12, "600 K": 20, "900 K": 31}, "undoped_carriers_of_each_sign_per_cm3": {"300 K": 1.2e+20, "600 K": 2.4e+20, "900 K": 4.1e+20}, "fermi_level_above_the_conduction_band_bottom_eV": {"300 K": [0.05, 0.05, 0.07, 0.21], "600 K": [0.06, 0.06, 0.07, 0.21], "900 K": [0.07, 0.07, 0.08, 0.2]}, "conductivity_mass_in_electron_masses": {"300 K": [0.57, 0.57, 0.6, 0.76], "600 K": [0.68, 0.68, 0.69, 0.77], "900 K": [0.74, 0.74, 0.74, 0.79]}, "seebeck_mass_in_electron_masses": {"300 K": [1.7, 1.7, 1.8, 1.4], "600 K": [1.6, 1.6, 1.6, 1.4], "900 K": [1.5, 1.5, 1.5, 1.4]}, "highest_power_factor_over_relaxation_time_1e10_W_per_m_K2_s": {"300 K": 8.5, "600 K": 19, "900 K": 23}, "doping_at_that_power_factor_per_cm3": {"300 K": 5e+20, "600 K": 1e+21, "900 K": 1e+21}, "seebeck_coefficient_at_that_power_factor_microvolt_per_K": {"300 K": -64, "600 K": -71, "900 K": -74}, "overlap_of_these_bands_eV": 0.06}, "structure": {"cell": {"a": 5.013}, "sites": [["Sm", "3c", 0, 0.5, 0.5], ["Al", "1a", 0, 0, 0], ["C", "1b", 0.5, 0.5, 0.5]], "relaxed_in": "r²SCAN", "starting_structure": "a calculated one from the Materials Project"}, "ground_state": {"method": "r²SCAN", "program": "our DFT code", "energy_above_hull_meV_per_atom": 0, "magnetic_order_without_4f_moments": "none"}, "notes_on_the_results": {"notes": ["HSE06's levels were calculated at every k-point. A rough fit to them, from r²SCAN's bands, served only to choose the first of those k-points.", "The bands have an overlap of 0.06 eV, against an overlap of 0.18 eV in r²SCAN. A narrow gap or an overlap can change much with the method, and these results with it. The 4f electrons of Sm are held in the core. That leaves out their moments, which would scatter the carriers, and their levels, which may lie in the gap and trap them.", "Within 0.3 eV of their bottom, the conduction bands have minima at Γ (one valley, shared by 2 bands) and at a point near k = (0.21, 0, 0) (6 valleys). Here k is in the reciprocal axes of the conventional cell. Valleys with a barrier of under 15 meV between them count as one. Where two bands cross, the interpolation can make the crossing look like a valley.", "These bands leave out spin–orbit coupling, which our DFT code can't give with the PAW files that we made to hold 4f in the core. It would change the coefficient wherever it splits or moves a band's edge, and may well split the electrons', which several bands share. In VASP's r²SCAN, the bands have an overlap of 0.24 eV with it, and an overlap of 0.21 eV without.", "The sums count the calculated bands' states within 1.2 eV of the band edges, with BoltzTraP2's limit on the Fermi function's argument (fd._FD_XMAX) set to 60. For the second set, our script finds the mean squared velocity at each energy in bins of 0.005 meV, on up to eight randomly shifted k-meshes.", "BoltzTraP2 interpolated the bands from 191 k-points that symmetry leaves distinct, and misses further points near the edges by about 4 meV. As a check, the sums were repeated with those further points in the interpolation, and on a coarser mesh of the interpolated bands, each time with other random shifts. That changes the given tables of Seebeck coefficients and conductivities by 2% or less, with a coefficient's size taken as at least 86 μV/K and at most 500.", "If the real crystal has a gap, even HSE06 may leave it too narrow or closed, since the structure was relaxed without one, which can move the bonds that set it.", "The undoped crystal's own electrons and holes change the coefficient by 10 μV/K or more up to 10²⁰ per cm³ at 300 K, up to 10²¹ at 600 K and up to 10²¹ at 900 K, and the second set's often at heavier doping and lower temperature too. Those values, of which some even have their sign reversed, hang on the overlap, and on giving electrons and holes the same relaxation time.", "The undoped values hang on the overlap, and the coefficient above all on the assumption that electrons and holes have the same relaxation time. At 600 and 900 K the two sets disagree even in its sign, so the bands alone don't settle it.", "The highest power factor is sought among the dopings of 10¹⁷ to 10²¹ per cm³ that give the coefficient the carriers' own sign, and leave the Fermi level within 0.5 eV of the overlap. At 600 and 900 K it is still rising at one of those limits. At 300, 600 and 900 K its coefficient is under 100 μV/K in size, so the carriers' own conduction of heat would leave a poor thermoelectric."]}, "run_times": {"this_property": ["Our DFT code, r²SCAN single point with band energies, 7 runs (5 atoms, 500 k-points): from 7 s (bands at 28 k-points) to 10 s (bands at 140 k-points) on 4 vCPUs (AMD EPYC), summing to 59 s.", "Gaussian-process model of a hybrid's correction to the bands, 5 runs: 3 s each on 4 vCPUs (AMD EPYC), summing to 15 s.", "Our DFT code, HSE06 single point with band energies, 6 runs (5 atoms, 54 k-points, light settings): from 82 s (bands at 20 k-points) to 29 min (bands at 335 k-points) on 16 vCPUs, summing to 43 min.", "BoltzTraP2, band interpolation and Boltzmann transport, 3 runs (5 atoms, 8 bands): from 22 s to 57 s (both of those: 191 irreducible k-points) on 4 vCPUs (AMD EPYC), summing to 1.8 min.", "BoltzTraP2, band interpolation and search for valleys (5 atoms, 8 bands, 191 irreducible k-points): 16 s on 4 vCPUs (AMD EPYC).", "Together these used 12 vCPU-hours."]}}